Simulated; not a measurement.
{"formula": "Mn3SnO8", "space_group": "R-3m", "property": "magnetic ground state among collinear orders", "method": {"name": "r²SCAN+U (U = 1.7 eV on Mn)", "program": "dft", "known_error": "On oxides and halides with a U in our tests, it told rightly whether a magnet has a net moment or is an antiferromagnet in 158 of 184, missed measured ordered moments by 0.3 μB on average, and gave an order to 10 of 11 that really have none. Its competing phases and elements may have used any of our builds. Put on one zero, their energies agreed within 0.13 meV per atom in nine of ten, but about one magnetic run in fifty ended in another state."}, "notes": ["The moments are spins alone, and a site's is that within a sphere whose radius is about 0.4 of its atom's shortest bond.", "A label such as O1 counts that element's sites, in the structure's order.", "The values with spin–orbit coupling rest on a further run, with no atom moved and the spins started along c. All the others leave it out.", "In our tests on oxides, the gap in r²SCAN with a U missed measured ones by 0.5 eV on average, and was about as often too wide as too narrow."], "caution": "Some of these results are doubtful; see the notes after them.", "structure": {"cell": {"a": 5.705, "c": 15.181}, "sites": [["Mn", "9d", 0.5, 0, 0.5], ["Sn", "3a", 0, 0, 0], ["O", "6c", 0, 0, 0.2305], ["O", "18h", 0.1519, 0.8481, 0.0953]], "relaxed_in": "r²SCAN+U (U = 1.7 eV on Mn)", "starting_structure": "a calculated one from the Alexandria database"}, "values": {"magnetic_order": "antiferromagnetic", "kind_of_order_is_decided_in_this_method": true, "net_moment_μB_per_formula_unit": 0.0, "site_moments_μB": {"Mn": [2.69, -2.69], "O1": [0.05, -0.05], "O2": [0.03, -0.03]}, "with_spin_orbit": {"sizes_of_spin_moments_μB": {"Mn": 2.69}}, "without_it_on_the_same_k_points": {"sizes_of_spin_moments_μB": {"Mn": 2.69}}, "list_of_orders": [{"order": "the ground state's order (spins opposed in none of the Mn–Mn pairs at 2.85 Å, none at 4.94 Å and all at 5.32 Å)", "energy_meV_per_magnetic_atom": -3.6}, {"order": "parallel spins", "energy_meV_per_magnetic_atom": 0}, {"order": "spins opposed in 1/3 of the Mn–Mn pairs at 2.85 Å, 2/3 at 4.94 Å and 1/3 at 5.32 Å", "energy_meV_per_magnetic_atom": 6.6}, {"order": "spins opposed in 2/3 of the Mn–Mn pairs at 2.85 Å, 1/3 at 4.94 Å and 2/3 at 5.32 Å", "energy_meV_per_magnetic_atom": 16.0}]}, "ground_state": {"method": "r²SCAN+U", "program": "dft", "energy_above_hull_meV_per_atom": 143}, "notes_on_the_results": {"notes": ["By their coarse meshes of k-points, the list's energies can be several meV off.", "Another structure of this formula, one from the Materials Project in space group P6_3mc, lies 78 meV per atom below the crystal.", "Spins are parallel out to 4.94 Å, and opposed in all of the Mn–Mn pairs at 5.32 Å and in none at 5.70 Å. The spins form alternating (001) layers, 5.1 Å apart.", "This is the lowest state found from eight collinear starts. The list's distances and energies, per Mn, are from rougher runs with fewer k-points, on the structure relaxed from parallel spins. With the full k-points, and relaxed only where that promised a gain, this state lies 3.6 meV per Mn below parallel spins. Relaxing this order promised next to no gain, so its structure is the one to which the parallel start relaxed. The list leaves out further states, from +16.9 up."]}}